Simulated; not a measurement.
{"formula": "Cs2KScCl6", "space_group": "Fm-3m", "property": "orbital make-up of the electronic states", "method": {"name": "r²SCAN+rVV10, with Löwdin's projections of the states", "program": "our DFT code", "known_error": "In our tests on 61 crystals, our DFT code and VASP agreed within 0.05 eV on a centre and 1 point on a share nine times in ten, but another choice of orbitals often changes a share by 10 to 60% of itself, and typically moves a centre by 0.1 eV, or by 0.3 for an early metal's d and 0.7 for a metal's p."}, "notes": ["Our DFT code projects the states on free atoms' orbitals, made orthogonal by Löwdin's method, and our own script averages over energy, so counts and shares are approximate.", "A shell's centre is the mean energy of the middle 80% of its filled states, over all its element's atoms, and its marks are the means around their 10% and 90% points. Its count includes its share of the bonds, so a formally empty shell has one too.", "Energies are from the valence-band top, and states are counted down to −17 eV. A shell may have gaps between its marks, so its centre is a mean and needn't be a level. Weight in a distant band can pull a mark far out, and the centre too.", "The shares of the highest filled and the lowest empty state are means over any states that are degenerate with them. Those within 0.3 eV can differ, since a flatter band nearby can outweigh that state.", "The rest of the states lies in shells that aren't named, such as most elements' outer s, or in no orbital, as between the atoms. Most metals' empty p shells aren't projected on, so their neighbours' counts and shares take in part of that weight.", "The empty d shell of Cs isn't projected on, so the other atoms' shares take in part of that weight.", "The d shell of Sc is wide enough to take in part of the neighbours' states, so its weight in the filled states can be too high.", "These states are calculated without spin–orbit coupling, which would split Cs 5p.", "The remaining notes are on the crystal's structure and ground state.", "The gap of a halide in r²SCAN+rVV10 is typically 25 to 35% too narrow, by our tests."], "values": {"filled_shells": {"Cs 5p": {"electrons_per_atom": 6.0, "centre_eV": -6.0, "lower_mark_eV": -6.1, "upper_mark_eV": -6.0}, "K 3p": {"electrons_per_atom": 6.0, "centre_eV": -10.88, "lower_mark_eV": -11.1, "upper_mark_eV": -10.9}, "Sc 3d": {"electrons_per_atom": 1.5, "centre_eV": null, "lower_mark_eV": null, "upper_mark_eV": -1.5}, "Cl 3p": {"electrons_per_atom": 5.6, "centre_eV": -1.05, "lower_mark_eV": -2.0, "upper_mark_eV": -0.2}}, "shares_within_0.3_eV_of_the_valence_band_top_percent": {"Cl 3p": 99, "the rest": 1}, "shares_within_0.3_eV_of_the_conduction_band_bottom_percent": {"Sc 3d": 86, "Cl 3p": 9, "the rest": 5}, "shares_of_the_highest_filled_state_percent": {"Cl 3p": 100}, "shares_of_the_lowest_empty_state_percent": {"Sc 3d": 85, "Cl 3p": 5, "the rest": 10}}, "structure": {"cell": {"a": 10.805}, "sites": [["Cs", "8c", 0.25, 0.25, 0.25], ["K", "4a", 0, 0, 0], ["Sc", "4b", 0.5, 0.5, 0.5], ["Cl", "24e", 0.2708, 0, 0]], "relaxed_in": "r²SCAN+rVV10", "starting_structure": "a calculated one from the Materials Project"}, "ground_state": {"method": "r²SCAN+rVV10", "program": "our DFT code", "energy_above_hull_meV_per_atom": 0, "magnetic_order": "none"}, "notes_on_the_results": {"notes": ["Part of Sc 3d lies far down, among the s bands, which pull its lower mark down to −10.7 eV, and can pull its centre too, which comes out at −2.28 eV, so neither is given as a value.", "The highest energy at which Cs 5p holds most of the states is −5.90 eV, and the next band begins 3.10 eV above that. The highest energy at which K 3p holds most of the states is −10.85 eV, and the next band begins 4.70 eV above that."]}, "run_times": {"this_property": ["Our DFT code, r²SCAN+rVV10 single point with density of states (10 atoms, 4×4×4 k-mesh, 9×9×9 k-mesh for the density of states): 9 s on 16 vCPUs (AMD EPYC)."]}}